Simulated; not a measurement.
{"material": "ZrNi₂Ga on Ge(111)", "family": "metallic compounds on silicon and germanium", "design": {"semiconductor": "Ge", "face": "(111)", "contact": "ZrNi2Ga"}, "name": "ZrNi₂Ga on Ge(111)", "semiconductor": "Ge", "semiconductor_face": "(111)", "contact": "ZrNi2Ga", "contact_structure": "relaxed from COD 1522464", "contact_space_group": "Fm-3m", "spin": "none, so any magnetic order is left out", "terminating_element": null, "segregated_element": null, "method": "Periodic cells of alternating semiconductor and contact, each with two interfaces and its own orientation of the contact, which takes the strain. The learned potential PET-MAD chose each cell's endings and arrangement. Our DFT code then relaxed all but the semiconductor's middle in r²SCAN (PAW, 480 eV). A barrier joins r²SCAN's Fermi level to the bulk's HSE06 band edges through the electrostatic potential in that middle, with spin–orbit coupling in the valence edge. It and the interface energy are means of the cell's two interfaces. The interface energy is against the bulk semiconductor and the strained contact, whose strain energy is the learned potential's, at the chemical potentials given, which are in the middle of any range that is left free, and against the pure element for any added atoms. That with no reservoir has each cell at the potentials that favour it least, of those that the two crystals allow. A relaxation has settled once its forces are under 0.12 eV/Å and the next step promises under 0.03 eV, or once they are under 0.35 eV/Å and two steps have gained under 0.03 eV.", "check_against_measurements": {"summary": "This method failed its comparison with measurements on such contacts. Against published barriers of 12 compound contacts on Si and Ge, half of them sputtered nitrides and most with one reading, it was 0.30 eV off (root mean square). The difference between two contacts was 0.36 eV off, which is worse than the 0.26 eV of predicting none, and had the right sign in only 7 of 18 pairs that differ by 0.2 eV or more. Three of the nitrides, including the worst miss, had an amorphous layer at the interface, which the calculation lacks, but it fails without them too. SiGe and interface energies are unchecked. So these values are this method's, and aren't known to be a real contact's.", "properties": {}}, "known_limit": "In the comparison with measurements, six of the seven contacts on Ge whose electron barriers were calculated under 0.35 eV measure 0.49 to 0.60 eV. So a low calculated electron barrier on Ge, or a high one for holes, is probably not a real contact's.", "notes": ["every interface is clean and at 0 K; the search lets the outer 3 to 4 Å of each crystal mix, which for a reactive metal can take up most or all of the contact, as that may be only 11 Å thick", "the search is short and can miss the lowest arrangement, and the barriers have no image lowering or band bending", "the k-mesh is shifted to leave out the zone's centre, so states at a band's very edge aren't sampled; a negative barrier means that the Fermi level lies in the band, and its size is rough", "VASP supplied the band edges' small steps from the k-mesh to the true extrema, and the spin–orbit shift"], "caution": "Some of these results are doubtful; see the notes after them.", "electron_barrier_eV": 0.18, "hole_barrier_eV": 0.47, "hse06_band_gap_eV": 0.65, "interface_energy_J_per_m2": -0.61, "interface_energy_with_no_reservoir_J_per_m2": 0.5, "values_are": "means over the cells", "cells_without_a_result": 0, "barrier_standard_error_eV": 0.19, "barrier_standard_error_is": "from the difference between a cell's two interfaces", "chemical_potentials_against_the_elements_eV": {"Ge": 0.0, "Zr": -0.72, "Ni": -0.36, "Ga": -0.72}, "cells": [{"contact_face": "(111)", "contact_strains_percent": [-6.4, -6.4], "area_angstrom2": 41.8, "formula": "Ga9Ge43Ni24Zr15", "electron_barrier_eV": 0.01, "hole_barrier_eV": 0.64, "interface_energy_J_per_m2": -0.82, "rough_electron_barriers_at_the_semiconductors_upper_and_lower_faces_from_the_field_in_its_middle_eV": [0.36, -0.34], "depth_of_the_deepest_atom_whose_bonding_differs_from_the_bulks_angstrom": 4.1, "k_mesh": [4, 4, 1], "largest_force_eV_per_angstrom": 0.024, "relaxation_settled": true, "thickest_mixed_layer_angstrom": 1.7, "contact_atoms": 48, "contact_atoms_over_3.6_angstrom_from_the_semiconductors": 27, "structure_from_the_learned_potential": {"lattice_angstrom": [[0.0, 6.951, 0.0], [-6.02, -3.476, 0.0], [-2.026, 1.151, 39.043]], "species": ["Ga", "Ga", "Ga", "Ni", "Ni", "Ni", "Zr", "Zr", "Zr", "Ge", "Ge", "Ge", "Ni", "Ni", "Ni", "Zr", "Zr", "Ge", "Ge", "Ge", "Ge", "Ge", "Ge", "Ge", "Ge", "Ge", "Ge", "Ge", "Ge", "Ge", "Ge", "Ge", "Ge", "Ge", "Ge", "Ge", "Ge", "Ge", "Ge", "Ge", "Ge", "Ge", "Ge", "Ge", "Ge", "Ge", "Ge", "Ge", "Ge", "Ge", "Ge", "Ge", "Ge", "Zr", "Ge", "Ni", "Ni", "Ni", "Ge", "Ge", "Ge", "Zr", "Zr", "Zr", "Ni", "Ni", "Ni", "Ga", "Ga", "Ga", "Ni", "Ni", "Ni", "Zr", "Zr", "Zr", "Ni", "Ni", "Ni", "Ga", "Ga", "Ga", "Ni", "Ni", "Ni", "Zr", "Zr", "Zr", "Ni", "Ni", "Ni"], "cartesian_positions_angstrom": [[-3.997, 0.002, -15.592], [-1.996, 3.477, -15.591], [-6.006, 3.482, -15.591], [-6.006, -1.154, -14.814], [-4.0, 2.321, -14.814], [-1.991, 5.797, -14.814], [-1.996, 1.161, -13.609], [-4.0, -2.313, -13.609], [-6.008, 1.161, -13.52], [-1.986, 5.791, -12.06], [-4.012, 2.316, -12.06], [-6.01, -1.145, -12.062], [-4.027, 0.016, -11.421], [-6.009, 3.451, -11.422], [-1.971, 3.493, -11.424], [-1.995, 1.163, -10.367], [-4.002, 4.64, -10.366], [-6.01, 3.345, -8.868], [-4.116, 0.07, -8.868], [-1.881, 3.545, -8.87], [-6.009, 1.162, -7.802], [-1.998, 1.164, -7.744], [-4.003, 4.639, -7.744], [-2.007, 1.158, -5.325], [-4.013, -2.317, -5.325], [0.0, 4.634, -5.325], [0.0, 2.317, -4.506], [-2.007, 5.793, -4.506], [-4.013, 2.317, -4.506], [0.0, 2.317, -2.048], [-2.007, -1.158, -2.048], [-4.013, 2.317, -2.048], [-4.013, 0.0, -1.229], [0.0, 6.951, -1.229], [-2.007, 3.476, -1.229], [-4.013, 0.0, 1.229], [0.0, 0.0, 1.229], [-2.007, 3.476, 1.229], [-2.007, 1.158, 2.048], [-4.013, 4.634, 2.048], [0.0, 4.634, 2.048], [-2.007, 1.158, 4.506], [-4.013, -2.317, 4.506], [0.0, 4.634, 4.506], [0.0, 2.317, 5.325], [-2.007, 5.793, 5.325], [-4.013, 2.317, 5.325], [-2.007, -1.157, 7.717], [-6.025, -1.162, 7.793], [-4.016, 2.318, 7.829], [-4.102, 0.069, 8.832], [-5.922, 3.509, 8.834], [-2.03, 3.371, 8.836], [-2.014, -1.157, 10.297], [-0.006, 2.319, 10.636], [-4.099, -0.038, 11.346], [-1.939, 3.429, 11.349], [-6.021, -3.385, 11.347], [-3.958, 4.574, 12.024], [-6.004, 1.243, 12.025], [-2.096, 1.137, 12.023], [-4.019, 2.318, 13.503], [-6.026, -1.158, 13.551], [-2.013, -1.158, 13.566], [-2.011, 1.156, 14.776], [-0.007, 4.632, 14.776], [-4.018, -2.317, 14.776], [-4.016, -0.002, 15.554], [-6.026, -3.481, 15.553], [-2.014, 3.476, 15.554], [-4.018, 2.316, 16.125], [-2.011, -1.16, 16.167], [-0.005, 2.316, 16.138], [0.004, 4.629, 17.508], [-4.025, -2.327, 17.508], [-2.014, 1.165, 17.508], [-2.012, 3.473, 18.852], [-0.007, -0.004, 18.852], [-4.019, -0.005, 18.852], [-4.019, 2.313, 19.511], [-2.012, -1.162, 19.495], [-0.005, 2.314, 19.509], [-0.003, 4.63, 20.154], [-4.021, -2.321, 20.154], [-2.012, 1.159, 20.154], [-2.012, 3.486, 21.498], [-0.018, -0.011, 21.498], [-4.006, -0.011, 21.497], [-4.019, 2.312, 22.839], [-2.012, -1.164, 22.899], [-0.006, 2.312, 22.839]]}, "structure_relaxed_in_r2scan": {"lattice_angstrom": [[0.0, 6.951, 0.0], [-6.02, -3.476, 0.0], [-2.078, 1.186, 38.889]], "species": ["Ga", "Ga", "Ga", "Ni", "Ni", "Ni", "Zr", "Zr", "Zr", "Ge", "Ge", "Ge", "Ni", "Ni", "Ni", "Zr", "Zr", "Ge", "Ge", "Ge", "Ge", "Ge", "Ge", "Ge", "Ge", "Ge", "Ge", "Ge", "Ge", "Ge", "Ge", "Ge", "Ge", "Ge", "Ge", "Ge", "Ge", "Ge", "Ge", "Ge", "Ge", "Ge", "Ge", "Ge", "Ge", "Ge", "Ge", "Ge", "Ge", "Ge", "Ge", "Ge", "Ge", "Zr", "Ge", "Ni", "Ni", "Ni", "Ge", "Ge", "Ge", "Zr", "Zr", "Zr", "Ni", "Ni", "Ni", "Ga", "Ga", "Ga", "Ni", "Ni", "Ni", "Zr", "Zr", "Zr", "Ni", "Ni", "Ni", "Ga", "Ga", "Ga", "Ni", "Ni", "Ni", "Zr", "Zr", "Zr", "Ni", "Ni", "Ni"], "cartesian_positions_angstrom": [[-3.992, -0.007, -15.623], [-1.995, 3.469, -15.625], [-6.006, 3.475, -15.624], [-6.016, -1.152, -14.768], [-4.014, 2.316, -14.768], [-1.999, 5.792, -14.762], [-2.002, 1.162, -13.587], [-4.012, -2.317, -13.585], [-6.016, 1.16, -13.504], [-1.988, 5.786, -12.047], [-4.033, 2.305, -12.044], [-6.017, -1.13, -12.043], [-4.014, 0.003, -11.351], [-6.018, 3.47, -11.373], [-1.998, 3.482, -11.373], [-2.002, 1.165, -10.401], [-4.013, 4.631, -10.401], [-6.03, 3.349, -8.86], [-4.135, 0.073, -8.863], [-1.9, 3.551, -8.86], [-6.023, 1.163, -7.78], [-2.003, 1.161, -7.752], [-4.012, 4.632, -7.752], [-2.007, 1.158, -5.325], [-4.013, -2.317, -5.325], [0.0, 4.634, -5.325], [0.0, 2.317, -4.506], [-2.007, 5.793, -4.506], [-4.013, 2.317, -4.506], [0.0, 2.317, -2.048], [-2.007, -1.158, -2.048], [-4.013, 2.317, -2.048], [-4.013, 0.0, -1.229], [0.0, 6.951, -1.229], [-2.007, 3.476, -1.229], [-4.013, 0.0, 1.229], [0.0, 0.0, 1.229], [-2.007, 3.476, 1.229], [-2.007, 1.158, 2.048], [-4.013, 4.634, 2.048], [0.0, 4.634, 2.048], [-2.007, 1.158, 4.506], [-4.013, -2.317, 4.506], [0.0, 4.634, 4.506], [0.0, 2.317, 5.325], [-2.007, 5.793, 5.325], [-4.013, 2.317, 5.325], [-2.053, -1.138, 7.732], [-6.03, -1.145, 7.792], [-4.025, 2.33, 7.821], [-4.089, 0.079, 8.85], [-5.93, 3.518, 8.824], [-2.017, 3.364, 8.817], [-1.986, -1.174, 10.337], [0.044, 2.274, 10.653], [-4.051, -0.081, 11.327], [-1.885, 3.412, 11.294], [-6.009, -3.424, 11.323], [-3.923, 4.526, 12.028], [-5.973, 1.206, 12.033], [-2.058, 1.121, 12.055], [-4.005, 2.286, 13.48], [-5.985, -1.184, 13.541], [-1.985, -1.184, 13.546], [-1.983, 1.136, 14.772], [0.022, 4.608, 14.78], [-3.988, -2.348, 14.776], [-3.998, -0.023, 15.61], [-6.009, -3.493, 15.612], [-1.992, 3.456, 15.611], [-4.008, 2.299, 16.072], [-1.997, -1.174, 16.114], [0.008, 2.301, 16.113], [0.008, 4.626, 17.479], [-4.016, -2.338, 17.478], [-2.02, 1.156, 17.476], [-2.012, 3.468, 18.766], [-0.007, -0.006, 18.763], [-4.02, -0.008, 18.767], [-4.032, 2.317, 19.462], [-2.023, -1.16, 19.424], [-0.016, 2.315, 19.447], [-0.027, 4.638, 20.13], [-4.045, -2.31, 20.134], [-2.035, 1.167, 20.128], [-2.04, 3.501, 21.409], [-0.053, 0.004, 21.409], [-4.037, 0.004, 21.412], [-4.059, 2.335, 22.745], [-2.055, -1.141, 22.815], [-0.046, 2.332, 22.753]]}}, {"contact_face": "(111)", "contact_strains_percent": [-6.4, -6.4], "area_angstrom2": 41.8, "formula": "Ga9Ge46Ni24Zr14", "electron_barrier_eV": 0.35, "hole_barrier_eV": 0.3, "interface_energy_J_per_m2": -0.4, "rough_electron_barriers_at_the_semiconductors_upper_and_lower_faces_from_the_field_in_its_middle_eV": [0.52, 0.18], "k_mesh": [4, 4, 1], "largest_force_eV_per_angstrom": 0.083, "relaxation_settled": true, "thickest_mixed_layer_angstrom": 3.0, "contact_atoms": 47, "contact_atoms_over_3.6_angstrom_from_the_semiconductors": 27, "structure_from_the_learned_potential": {"lattice_angstrom": [[0.0, 6.951, 0.0], [-6.02, -3.476, 0.0], [-0.016, -2.301, 39.94]], "species": ["Ga", "Ga", "Ga", "Ni", "Ni", "Ni", "Zr", "Zr", "Zr", "Ge", "Ge", "Ge", "Ni", "Ni", "Ni", "Ge", "Ge", "Ge", "Zr", "Ge", "Ge", "Ge", "Ge", "Ge", "Ge", "Ge", "Ge", "Ge", "Ge", "Ge", "Ge", "Ge", "Ge", "Ge", "Ge", "Ge", "Ge", "Ge", "Ge", "Ge", "Ge", "Ge", "Ge", "Ge", "Ge", "Ge", "Ge", "Ge", "Ge", "Ge", "Ge", "Ge", "Ge", "Ge", "Ge", "Zr", "Ge", "Ni", "Ni", "Ni", "Ge", "Ge", "Ge", "Zr", "Zr", "Zr", "Ni", "Ni", "Ni", "Ga", "Ga", "Ga", "Ni", "Ni", "Ni", "Zr", "Zr", "Zr", "Ni", "Ni", "Ni", "Ga", "Ga", "Ga", "Ni", "Ni", "Ni", "Zr", "Zr", "Zr", "Ni", "Ni", "Ni"], "cartesian_positions_angstrom": [[-4.003, 4.621, -16.729], [-6.0, 1.129, -16.728], [-1.978, 1.145, -16.73], [-3.993, 2.299, -15.984], [-1.987, 5.775, -15.983], [-6.0, -1.176, -15.93], [-3.942, 0.013, -14.725], [-5.999, 3.402, -14.726], [-2.039, 3.487, -14.724], [-6.001, -1.176, -13.329], [-1.987, 5.774, -13.178], [-3.996, 2.298, -13.175], [-4.024, -2.318, -12.411], [-1.96, 1.156, -12.41], [-6.002, 1.106, -12.406], [-6.002, 3.246, -11.386], [-3.808, 0.086, -11.383], [-2.173, 3.56, -11.386], [-5.999, -1.174, -10.49], [-2.018, 3.486, -8.7], [-3.984, 0.011, -8.69], [-6.01, 3.447, -8.691], [-4.013, -2.314, -7.803], [-6.013, 1.143, -7.803], [-1.986, 1.166, -7.804], [-2.007, 1.158, -5.325], [-4.013, -2.317, -5.325], [0.0, 4.634, -5.325], [0.0, 2.317, -4.506], [-2.007, 5.793, -4.506], [-4.013, 2.317, -4.506], [0.0, 2.317, -2.048], [-2.007, -1.158, -2.048], [-4.013, 2.317, -2.048], [-4.013, 0.0, -1.229], [0.0, 6.951, -1.229], [-2.007, 3.476, -1.229], [-4.013, 0.0, 1.229], [0.0, 0.0, 1.229], [-2.007, 3.476, 1.229], [-2.007, 1.158, 2.048], [-4.013, 4.634, 2.048], [0.0, 4.634, 2.048], [-2.007, 1.158, 4.506], [-4.013, -2.317, 4.506], [0.0, 4.634, 4.506], [0.0, 2.317, 5.325], [-2.007, 5.793, 5.325], [-4.013, 2.317, 5.325], [-3.949, 2.254, 7.78], [-0.091, 2.289, 7.78], [-1.992, -1.069, 7.78], [-5.868, 3.4, 8.768], [-2.025, 3.649, 8.767], [-4.163, -0.097, 8.772], [-2.009, 1.162, 9.915], [-6.021, 1.159, 10.393], [-6.03, 3.403, 11.177], [-1.941, 3.506, 11.178], [-4.072, 0.045, 11.18], [-6.007, -1.238, 11.776], [-2.085, -1.131, 11.78], [-3.954, 2.371, 11.779], [-4.015, 4.636, 13.259], [-6.021, 1.159, 13.307], [-2.006, 1.159, 13.303], [-4.011, 2.313, 14.54], [-2.005, 5.795, 14.54], [-6.023, -1.159, 14.542], [-2.009, 3.473, 15.307], [-4.013, -0.003, 15.307], [-6.02, 3.475, 15.306], [-2.008, 1.156, 15.916], [-4.014, 4.632, 15.887], [-6.021, 1.156, 15.906], [-4.017, 2.322, 17.263], [-6.014, -1.164, 17.264], [-2.007, 5.788, 17.263], [-6.02, 3.474, 18.612], [-2.004, 3.473, 18.601], [-4.011, -0.0, 18.6], [-2.006, 1.156, 19.256], [-4.012, 4.632, 19.26], [-6.019, 1.156, 19.258], [-4.013, 2.315, 19.911], [-6.019, -1.161, 19.911], [-2.005, 5.791, 19.912], [-6.017, 3.474, 21.261], [-2.004, 3.473, 21.246], [-4.01, -0.002, 21.246], [-2.003, 1.156, 22.609], [-4.01, 4.632, 22.608], [-6.016, 1.156, 22.608]]}, "structure_relaxed_in_r2scan": {"lattice_angstrom": [[0.0, 6.951, 0.0], [-6.02, -3.476, 0.0], [0.102, -2.371, 39.813]], "species": ["Ga", "Ga", "Ga", "Ni", "Ni", "Ni", "Zr", "Zr", "Zr", "Ge", "Ge", "Ge", "Ni", "Ni", "Ni", "Ge", "Ge", "Ge", "Zr", "Ge", "Ge", "Ge", "Ge", "Ge", "Ge", "Ge", "Ge", "Ge", "Ge", "Ge", "Ge", "Ge", "Ge", "Ge", "Ge", "Ge", "Ge", "Ge", "Ge", "Ge", "Ge", "Ge", "Ge", "Ge", "Ge", "Ge", "Ge", "Ge", "Ge", "Ge", "Ge", "Ge", "Ge", "Ge", "Ge", "Zr", "Ge", "Ni", "Ni", "Ni", "Ge", "Ge", "Ge", "Zr", "Zr", "Zr", "Ni", "Ni", "Ni", "Ga", "Ga", "Ga", "Ni", "Ni", "Ni", "Zr", "Zr", "Zr", "Ni", "Ni", "Ni", "Ga", "Ga", "Ga", "Ni", "Ni", "Ni", "Zr", "Zr", "Zr", "Ni", "Ni", "Ni"], "cartesian_positions_angstrom": [[-4.054, 4.65, -16.738], [-6.057, 1.162, -16.738], [-2.037, 1.175, -16.738], [-4.041, 2.32, -15.944], [-2.031, 5.803, -15.943], [-6.045, -1.152, -15.908], [-4.005, 0.015, -14.696], [-6.036, 3.446, -14.692], [-2.081, 3.51, -14.714], [-6.064, -1.142, -13.31], [-2.03, 5.794, -13.162], [-4.032, 2.323, -13.162], [-4.097, -2.278, -12.33], [-1.982, 1.172, -12.343], [-6.027, 1.118, -12.342], [-6.039, 3.319, -11.394], [-3.893, 0.083, -11.393], [-2.164, 3.559, -11.43], [-6.083, -1.128, -10.3], [-2.06, 3.505, -8.698], [-3.958, 0.018, -8.719], [-6.008, 3.416, -8.718], [-4.038, -2.304, -7.802], [-6.008, 1.114, -7.812], [-1.963, 1.168, -7.812], [-2.007, 1.158, -5.325], [-4.013, -2.317, -5.325], [0.0, 4.634, -5.325], [0.0, 2.317, -4.506], [-2.007, 5.793, -4.506], [-4.013, 2.317, -4.506], [0.0, 2.317, -2.048], [-2.007, -1.158, -2.048], [-4.013, 2.317, -2.048], [-4.013, 0.0, -1.229], [0.0, 6.951, -1.229], [-2.007, 3.476, -1.229], [-4.013, 0.0, 1.229], [0.0, 0.0, 1.229], [-2.007, 3.476, 1.229], [-2.007, 1.158, 2.048], [-4.013, 4.634, 2.048], [0.0, 4.634, 2.048], [-2.007, 1.158, 4.506], [-4.013, -2.317, 4.506], [0.0, 4.634, 4.506], [0.0, 2.317, 5.325], [-2.007, 5.793, 5.325], [-4.013, 2.317, 5.325], [-3.959, 2.262, 7.771], [-0.083, 2.28, 7.77], [-1.987, -1.087, 7.784], [-5.878, 3.387, 8.764], [-1.985, 3.618, 8.742], [-4.167, -0.069, 8.736], [-2.022, 1.158, 9.99], [-6.03, 1.155, 10.409], [-6.057, 3.391, 11.172], [-1.929, 3.493, 11.184], [-4.076, 0.065, 11.179], [-5.992, -1.241, 11.834], [-2.103, -1.139, 11.822], [-3.96, 2.377, 11.82], [-4.01, 4.625, 13.26], [-6.028, 1.166, 13.302], [-2.01, 1.159, 13.308], [-4.018, 2.315, 14.569], [-2.012, 5.794, 14.572], [-6.024, -1.156, 14.566], [-2.002, 3.474, 15.391], [-4.014, -0.005, 15.387], [-6.018, 3.472, 15.388], [-2.003, 1.154, 15.883], [-4.008, 4.626, 15.864], [-6.014, 1.154, 15.899], [-3.998, 2.311, 17.254], [-6.0, -1.177, 17.253], [-2.0, 5.784, 17.255], [-6.008, 3.465, 18.555], [-1.996, 3.465, 18.545], [-4.002, -0.009, 18.551], [-1.982, 1.142, 19.234], [-3.988, 4.618, 19.235], [-5.999, 1.14, 19.218], [-3.98, 2.293, 19.898], [-5.985, -1.185, 19.901], [-1.968, 5.77, 19.906], [-5.969, 3.44, 21.197], [-1.96, 3.45, 21.188], [-3.977, -0.028, 21.19], [-1.946, 1.12, 22.512], [-3.952, 4.599, 22.531], [-5.962, 1.118, 22.542]]}}], "notes_on_the_results": {"notes": ["at electron barriers under 0.28 eV the Fermi level is inside r²SCAN's own conduction band, whose electrons may hold the barrier up", "in all of its cells the two crystals have mixed, so the interface isn't abrupt: the barrier there is that of the mixed layer found, and not of the contact's own crystal and face, and the interface energy includes the heat of that reaction, as far as this thin cell and short search let it go", "the search could add or remove atoms at the chemical potentials given, as if from a reservoir, and the interface energy includes what that gained; had the two crystals been their only source, with pure elements left over, the same cells would give 0.50 J/m², or less if those elements reacted in turn"]}, "run_times": ["structure search with the learned potential PET-MAD, 3 runs (91 to 207 atoms): 469 to 1,019 s each on 16 vCPUs (AMD EPYC).", "r²SCAN relaxation in our DFT code, 2 runs (91 to 93 atoms): 115 to 125 s each on 16 vCPUs (AMD EPYC).", "r²SCAN single point in our DFT code (91 atoms): 1,219 s on 16 vCPUs (Intel Xeon).", "r²SCAN single point in our DFT code (93 atoms): 127 s on 16 vCPUs (AMD EPYC)."]}